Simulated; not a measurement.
{"formula": "BaAg2HfF8", "space_group": "P2/m", "property": "refractive index and optical absorption", "method": {"name": "r²SCAN by independent particles, moved to HSE06's gap, without excitons, local fields, phonons or spin–orbit coupling", "program": "dft", "known_error": "In our tests on 54 crystals with direct gaps over 1.2 eV, it missed the refractive index measured below the gap by 3% on average, while Abbe numbers were about a quarter too high, and absorption near the edge was often only half the measured."}, "notes": ["The onsets rest on HSE06's gap, which is too narrow in such halides, and leave out excitons, which lower a real edge and so take back part of that error. In our tests on five, that gap lay from 1.5 eV under the measured edge of absorption to 0.3 above it.", "The remaining notes are on the crystal's structure and ground state.", "r²SCAN puts Cu's and Ag's filled d levels too high, so such a compound's gap is typically 1 to 2 eV too narrow, and can close."], "structure": {"cell": {"a": 4.454, "b": 7.858, "c": 5.586, "beta": 95.83}, "sites": [["Ag", "2i", 0, 0.2472, 0], ["Ba", "1g", 0.5, 0, 0.5], ["Hf", "1h", 0.5, 0.5, 0.5], ["F", "2m", -0.0207, 0, 0.2459], ["F", "2n", 0.1121, 0.5, 0.2834], ["F", "4o", 0.3922, 0.3061, 0.7121]], "relaxed_in": "r²SCAN", "starting_structure": "a calculated one from the Alexandria database"}, "values": {"refractive_index_at_long_wavelengths": 1.57, "electronic_permittivity": 2.46, "refractive_index_at_589_nm": 1.58, "refractive_index_at_589_nm_by_polarisation": {"at 42° from c": 1.56, "along b": 1.59, "at 48° from a": 1.6}, "birefringence_at_long_wavelengths": 0.031, "birefringence_at_589_nm": 0.032, "abbe_number": 67, "onset_of_direct_absorption_at_1_per_μm_eV": 5.82, "onset_above_band_gap_eV": 1.48, "onset_of_direct_absorption_at_10_per_μm_eV": 7.21, "direct_absorption_at_589_nm_per_μm": 0, "efficiency_of_an_ideal_solar_cell_0.5_μm_thick_by_direct_absorption_percent": 0.0}, "ground_state": {"method": "r²SCAN", "program": "dft", "energy_above_hull_meV_per_atom": 97, "magnetic_order": "none"}, "notes_on_the_results": {"notes": ["Every transition is moved up by 1.50 eV, which makes the least direct gap 4.35 eV, as in HSE06. That is also its band gap, to within 0.02 eV.", "The transition across r²SCAN's least direct gap, at Γ, is forbidden or nearly so: its Kane energy 2|p|²/m is under 0.01 eV. No transition at that point up to 3.0 eV higher has a mean Kane energy of 1 eV.", "Direct absorption that is under 1 per μm, but can still matter in a thick piece, begins at the least direct gap of 4.35 eV.", "Some polarisation reaches 1 per μm at 5.67 eV, and at 6.01 eV all of them do, a spread of 0.34 eV. The first polarisation lies nearly perpendicular to the ab plane and the last along b, 90° apart.", "Up to 11 eV, the mean ε₂, smoothed by 0.1 eV, has a peak of 2.4 at 10.3 eV.", "Spin–orbit coupling, which is left out, narrows the band gap by 0.06 eV, but hardly changes the least direct one."]}, "run_times": {"this_property": ["HSE06 single point with band energies (12 atoms, 48 k-points, bands at 6 k-points): 20 s on 16 vCPUs (AMD EPYC).", "r²SCAN single point with independent-particle optics, 2 runs (12 atoms, 84 k-points): 23 s (1 k-point for the optics, 31 empty bands) and 5.5 min (51 empty bands, k·p interpolation between the k-points) on 4 vCPUs (AMD EPYC).", "Together these used 29 vCPU-minutes."]}}